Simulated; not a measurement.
{"formula": "V2N", "space_group": "Pbcn", "property": "relaxed structure and formation energy", "method": {"name": "r²SCAN", "program": "dft", "known_error": "On compounds other than oxides and halides in our tests, it missed measured formation enthalpies by 0.06 eV per atom and volumes by 1.6% on average. Its competing phases and elements may have used one too. Put on one zero, their energies agreed within 0.13 meV per atom in nine of ten, but about one magnetic run in fifty ended in another state."}, "notes": ["A learned potential took the relaxation's first steps, and DFT finished it. No distortion of lower symmetry was looked for, except any that an order of spins or orbitals brings, so the crystal may be unstable against one.", "The hull is built from a list of measured and predicted phases of these elements, in the same method. Most of those were relaxed by a learned potential and then loosely by DFT, which in a few left the potential's cell as it was.", "In our tests the cohesive energies of 22 transition metals missed by 0.4 eV per atom on average, and a compound carries its elements' errors in proportion.", "The states at the Fermi level are averaged over about 0.1 eV.", "The formation energy is relative to bcc V and N₂ molecules."], "caution": "Some of these results are doubtful; see the notes after them.", "values": {"formation_energy_eV_per_atom": -1.092, "energy_above_hull_meV_per_atom": 0, "cohesive_energy_eV_per_atom": 5.8, "band_gap_eV": 0.0, "states_at_fermi_level_per_eV_per_atom": 0.61, "unenhanced_sommerfeld_coefficient_mJ_per_K2_per_mol_of_atoms": 1.44, "density_g_per_cm3": 6.22, "volume_Å3_per_atom": 10.32, "magnetic_order": "none", "dimensions_of_bonding": 3, "is_polar": false, "nearest_neighbours_Å": {"V–N": 1.98}, "neighbours": {"V": "3 N (1 at 1.98 and 2 at 1.99 Å) and 12 V at 2.71 to 2.84 Å", "N": "6 V (2 at 1.98 and 4 at 1.99 Å) [NV₆ octahedron]"}, "lowest_mixture_of_other_formulas": [{"formula": "V3N2", "space_group": "R-3c", "share_of_atoms": 0.769, "formation_energy_eV_per_atom": -1.151, "structure_is_by_analogy": true}, {"formula": "V8N", "space_group": "P4_2/mnm", "share_of_atoms": 0.231, "formation_energy_eV_per_atom": -0.387, "structure_is_from": "the Materials Project"}], "energy_above_that_mixture_meV_per_atom": -117}, "measured": ["Measured on V2N (hexagonal, P-31m): density 5.99 g/cm³ (theoretical density).", "Measured on V2N (P-31m): formation enthalpy -264.5 kJ/mol (298 K)."], "structure": {"cell": {"a": 4.489, "b": 5.681, "c": 4.855}, "sites": [["V", "8d", 0.2441, 0.1212, 0.0811], ["N", "4c", 0, 0.3753, 0.25]], "relaxed_in": "r²SCAN", "before_relaxation": {"source": "a calculated one from the Alexandria database", "space_group": "Pbcn", "cell": {"a": 4.527, "b": 5.711, "c": 4.895}, "sites": [["V", "8d", 0.2456, 0.1218, 0.082], ["N", "4c", 0, 0.3742, 0.25]]}}, "notes_on_the_results": {"notes": ["Another structure of this formula, one from the Materials Project in space group P-31m, lies 1 meV per atom below the crystal, which counts as a tie, and has nearly the same volume.", "The relaxed crystal is itself among the listed phases, one built by analogy with a form of Mn₂N.", "No lower state came from starting with parallel or opposed spins."]}, "run_times": {"relaxation_and_ground_state": ["The learned potential PET-OMat, first guess at the structure, which DFT may not use (12 atoms): 8 s on 4 vCPUs (Intel Xeon).", "r²SCAN single point, 10 runs (12 atoms): from 10 s (240 k-points, light settings) to 30 s (240 k-points, spin-polarised, light settings) on 4 vCPUs (AMD EPYC), summing to 3.2 min.", "r²SCAN single point (12 atoms, 240 k-points, spin-polarised, light settings): 6 s on 16 vCPUs (AMD EPYC).", "r²SCAN relaxation, 2 runs (12 atoms): 9 s (300 k-points, 6 steps) and 12 s (672 k-points, 4 steps) on 16 vCPUs (AMD EPYC).", "r²SCAN single point with band energies (12 atoms, 360 k-points, bands at 315 k-points): 10 s on 16 vCPUs (AMD EPYC).", "Together these used 23 vCPU-minutes."]}}